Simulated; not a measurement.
{"property": "adsorption energy", "adsorbate": "SiMe3Cl", "adsorbate_name": "chlorotrimethylsilane", "adsorbate_formula": "C3H9ClSi", "surface": "Ir(111), with a quarter layer of O in fcc hollows (2×2)", "series": ["Adsorption of trimethylsilyl compounds, Me3SiX, on Ir(111), with a quarter layer of O in fcc hollows (2×2), changing the group X", "Adsorption of the methylchlorosilanes on Ir(111), with a quarter layer of O in fcc hollows (2×2), changing the number of Cl", "Adsorption of SiMe3Cl on metals with adsorbed O, changing the metal, with its usual cover of O"], "definition": "The energy of the slab with one adsorbate, less those of the relaxed clean slab and the free adsorbate, so that a negative one means binding. It has no zero-point, thermal or spin–orbit term.", "method": "Plane-wave PAW DFT, with a dipole correction and Gaussian smearing of 0.2 eV, extrapolated to none. r²SCAN+rVV10 relaxed the slabs at a cutoff of 570 eV with a shifted 2×2 mesh, and their energies are single points with a shifted 3×3 mesh. rev-vdW-DF2 and vdW-DF2 each relaxed the lowest structure and its references again, with no search of its own (so a looser form may be lower in it) and with the slab scaled to its own lattice, at 510 eV (570 for vdW-DF2). The free adsorbate is in a box, at Γ with 0.01 eV of smearing, relaxed from a conformer that the learned potential OrbMol chose. The DFT code's cutoffs are the middle of a smooth edge, and its single points have its search for lower electronic states. The slab's runs have no spin.", "slab": "The slab was cut from the bulk crystal, with 4 atomic layers. The lowest 2 are held at the bulk's places. Its cell has 64 Ir and 4 O, and one adsorbate on one side, which is 0.98 per nm².", "search": "The learned potential PET-MAD with D3 and another learned potential proposed poses from 240 starts and 48 further moves. DFT took a few steps in 12 trials, and went on to relax 6. The search was for the whole molecule, and didn't look for its reactions, whose products may lie much lower. Starts were put in contact, so a barrier may lie between the gas and a structure here.", "known_errors": "This sort of face wasn't checked against measurements. On others r²SCAN+rVV10 mostly bound small adsorbates too strongly, with mean errors of 23% for atoms, radicals and CO on bare metals, 31% for other molecules there and 41% on bare conducting compounds. Against the RPA on its own structures, on Cu, Ru, Mo and TiN, r²SCAN+rVV10 bound molecules more strongly by 0.42 eV on average (44%, in 38 cases), and atoms and radicals by 0.45 eV (12%, in 17). rev-vdW-DF2 did so by 21% and 13%. In 70 random cases, two searches that were at least as thorough as this one differed by over 0.05 eV in five (by up to 1.2 eV, or about 50%), and in a sixth only one of them found a minimum with the molecule whole. So a lower structure is missed in a few per cent or more. In 25 cases, 1.3 to 2 times the area moved the energy by 0.02 eV on average (1%), and 0.19 at most. On ten metallic faces two more held layers moved CO's and O's energies by 0.06 eV on average (2%), and by 0.13 at most. ", "adsorption_energy_eV": {"r²SCAN+rVV10": -0.92, "rev-vdW-DF2": -0.74, "vdW-DF2": -0.56}, "agreement": "The 3 functionals agree on the sign. They span 0.36 eV, or 39% of r²SCAN+rVV10's value.", "lower_product_from_another_start": {"about": "So in r²SCAN+rVV10 the whole adsorbate is at best metastable. The barrier to this wasn't calculated and may be high, and other products may lie lower.", "binding": "It is split into C3H9Si (bonded to the surface's O) and Cl (bonded to the surface's Ir). Within the adsorbate 1 Si–Cl bond opened.", "energy_from_the_same_zero_eV": {"r²SCAN+rVV10": -1.62, "rev-vdW-DF2": -1.36, "vdW-DF2": -1.05}}, "log10_of_the_desorption_rate_per_s": {"about": "Only an estimate, which takes the binding energy for the barrier. Its prefactor of 1e16 per second is assumed, and could be off by two or three powers of ten. Each 0.1 eV of error in the energy is about another, and r²SCAN+rVV10 mostly binds too strongly, so the true rate is probably higher, and may lie outside the range. A reaction may come first.", "150 °C": {"r²SCAN+rVV10": 5, "range_over_the_functionals": [5, 9]}, "300 °C": {"r²SCAN+rVV10": 8, "range_over_the_functionals": [8, 11]}}, "in_r²SCAN+rVV10": {"geometry": {"about": "A bond here is a distance within 0.4 Å of the sum of two covalent radii, or 0.3 Å with H.", "binding": "Its Cl is bonded to 1 Ir of the surface.", "bonds_to_the_surface": {"adsorbate Cl (which had bonds to 1 Si) to surface Ir": {"ang": [2.53], "bond_index_ICOBI": [0.23]}}, "height_of_its_lowest_Cl_over_the_outermost_O_ang": 1.31, "its_most_changed_bonds_free_and_adsorbed_ang": {"Si–Cl": [[2.081, 2.154]]}, "largest_move_in_the_slab_but_for_H_ang": {"Ir": 0.07}, "shortest_distance_to_its_periodic_images_ang": 6.04}, "parts_of_the_energy_eV": {"straining_the_slab": 0.05, "straining_the_adsorbate": 0.11, "between_its_periodic_images_without_the_slab": 0.0, "joining_the_two_in_those_shapes": -1.08}, "rVV10's_term_within_the_whole_eV": -0.52, "bader_charges_e": {"net_on_the_adsorbate's_atoms": 0.14, "at_its_closest_bonds_before_and_after": {"adsorbate Cl (which had bonds to 1 Si)": [-0.81, -0.69], "surface Ir": [-0.06, 0.04]}}, "dipole_of_the_free_adsorbate_debye": 2.26, "work_function_clean_and_covered_eV": [5.76, 4.45], "d_band_centre_of_the_clean_site_from_the_fermi_level_eV": {"Ir": -2.27}, "other_relaxed_structures": [{"binding": "1 of its H is bonded to 1 Ir of the surface.", "closest_bonds": ["adsorbate H (which had bonds to 1 C) to surface Ir, 1.97 Å"], "energy_from_the_same_zero_eV": -0.68}], "structure": {"about": "In Å, from the slab's nearest atom, with z along the outward normal.", "cell_ang": [[10.844, 0.0, 0.0], [-5.422, 9.391, 0.0], [0.0, 0.0, 29.0]], "adsorbate": ["Si 1.48 -1.07 2.81", "C 1.37 0.78 2.78", "H 0.78 1.12 3.64", "H 2.36 1.23 2.86", "H 0.89 1.15 1.87", "C 2.35 -1.68 4.34", "H 1.75 -1.43 5.22", "H 2.48 -2.76 4.31", "H 3.33 -1.21 4.45", "C -0.10 -1.99 2.53", "H 0.09 -3.04 2.30", "H -0.70 -1.95 3.45", "H -0.70 -1.57 1.72", "Cl 2.92 -1.66 1.32"], "nearest_atoms_of_the_slab": ["O 0.00 0.00 0.00", "Ir 2.70 -1.56 -1.19", "Ir -0.02 -1.64 -1.21", "Ir 1.41 0.84 -1.20", "O 5.42 0.00 0.01", "O 2.71 -4.69 0.01", "Ir 5.44 -1.63 -1.20", "Ir 4.13 -3.89 -1.20", "Ir -2.71 -1.56 -1.26", "Ir 4.01 0.83 -1.20", "Ir 1.28 -3.89 -1.20", "Ir -1.31 -3.88 -1.19", "Ir 0.00 3.13 -1.26", "Ir -1.42 0.82 -1.19"]}}, "as_the_other_functionals_relaxed_it": {"rev-vdW-DF2": {"lattice_longer_by_percent": 0.6, "bond_from_its_Cl_to_Ir_ang": 2.56}, "vdW-DF2": {"lattice_longer_by_percent": 4.0, "binding": "Its Cl is near enough to the surface's Ir for a long or partial bond.", "distance_from_its_Cl_to_Ir_ang": 3.0}}, "orbital_levels_from_the_vacuum_eV": {"about": "An empty level within 1.2 eV of the vacuum is left out.", "r²SCAN+rVV10": {"free_adsorbate": {"highest_filled": -7.3}}}, "runs_below": "They are those on the slab with its adsorbate, and any that ran out of memory. The references' had like inputs, and are left out with their warnings. The first steps were stopped after six on purpose, which the DFT code can call a failure.", "run_times": ["relaxations with a learned potential, and not DFT (82 atoms): 35 s on one shared H100.", "search for poses with the learned potential PET-MAD-S 1.6.0 and D3 (82 atoms): 1,012 s on 16 vCPUs (AMD EPYC).", "r²SCAN+rVV10 first steps from several poses in the DFT code, 4 runs (82 atoms): 479 to 1,064 s each on 8 vCPUs (AMD EPYC).", "r²SCAN+rVV10 relaxation, 5 runs (82 atoms): 167 to 870 s each on 8 vCPUs (AMD EPYC, Intel Xeon).", "r²SCAN+rVV10 single point, 4 runs (82 atoms): 338 to 1,187 s each on 8 vCPUs (AMD EPYC, Intel Xeon).", "rev-vdW-DF2 relaxation, 2 runs (82 atoms): 495 to 653 s each on 8 vCPUs (AMD EPYC, Intel Xeon).", "rev-vdW-DF2 single point, 2 runs (82 atoms): 136 to 151 s each on 8 vCPUs (AMD EPYC).", "vdW-DF2 relaxation, 2 runs (82 atoms): 859 to 1,103 s each on 8 vCPUs (AMD EPYC, Intel Xeon).", "vdW-DF2 single point, 2 runs (82 atoms): 177 to 265 s each on 16 vCPUs (Intel Xeon)."]}